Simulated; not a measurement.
{"formula": "CdSnP2", "space_group": "I-42d", "property": "point defect", "of": {"defect": "Li on Cd's site"}, "method": {"name": "DD-RSH-CAM supercell at one k-point, with the atoms held where r²SCAN+rVV10 left them after a search in PBEsol, and corrected for its size", "program": "VASP 6.6.1, with our DFT code for the band gap and the permittivities, and pydefect 0.10.1 for the correction", "known_error": "Four deep acceptors' levels were 0.4 to 1.2 eV deeper than measured."}, "notes": ["Charges from +1 to −1 were calculated, in a supercell of 48 atoms whose images lie 11.0 Å apart. There, at one mean-value k-point, away from Γ, VASP relaxed eight defect structures with PBEsol, and then, with r²SCAN+rVV10, the best at each charge that the defect held. A relaxation stops, often at its first step in the second functional, once it is predicted to gain under 4 meV more in the first or 8 meV in the second, and that gain is counted. One that runs out of steps may have up to 50 meV left. The size correction (after Kumagai and Oba) uses a static permittivity of 13.2 to 13.4 by axis.", "Only the nearest neighbours are listed, so longer bonds may be left out.", "A shallow level's depth isn't the hybrid's own, since the model takes its mass and permittivity from the study in r²SCAN."], "caution": "Some of these results are doubtful; see the notes after them.", "structure": {"cell": {"a": 5.91, "c": 11.553}, "sites": [["Cd", "4a", 0, 0, 0], ["Sn", "4b", 0, 0, 0.5], ["P", "8d", 0.2571, 0.25, 0.125]], "relaxed_in": "r²SCAN+rVV10", "starting_structure": "a calculated one from the Materials Project"}, "values": {"host_band_gap_eV": 1.23, "stable_charges": [0, -1], "transition_levels": [{"charges": "0/-1", "above_valence_band_eV": 0.03, "below_conduction_band_eV": 1.2, "kind": "shallow acceptor"}]}, "ground_state": {"method": "r²SCAN+rVV10", "program": "our DFT code", "energy_above_hull_meV_per_atom": 0, "magnetic_order": "none"}, "notes_on_the_results": {"notes": ["VASP then ran DD-RSH-CAM on two of the defect's structures and on the perfect cell, with the atoms held. Those are the states that were stable in r²SCAN or might become so, and the hybrid hasn't tested any other charge. The valence-band top is the perfect cell's highest level, moved by r²SCAN's step from its k-point to the true top, and the gap of 1.2 eV is DD-RSH-CAM's by our DFT code. These values leave out spin–orbit coupling, which hardly changes the ground state's gap. DD-RSH-CAM's share of exact exchange falls from 100% at short range to 10% at long range, which is the inverse of the crystal's electronic permittivity, and is half way between at 0.4 Å.", "As the Fermi level rises through the gap, the defect's charge goes from 0 to −1. (0/−1) is shallow: no deeper state of its hole was found, and a hydrogen-like model with a calculated band mass of 0.39 free-electron masses binds it by roughly 0.03 eV. No positive state was found to be stable in the gap.", "Counting from the valence-band top, the study from r²SCAN+rVV10's energies, in HSE06's gap of 1.2 eV, has (0/−1) shallow, about 0.03 eV from the valence-band top by a hydrogen-like model.", "At a charge of −1, it has 4 P at 2.46 Å, where Cd had 4 P at 2.56 Å.", "In DD-RSH-CAM some of the charge is in a band at a charge of 0, so that state is left out.", "These further numbers aren't settled. A state at a charge of 0 isn't counted, since some of the charge is in a band. If it is counted, then by DD-RSH-CAM's own states, at 0 and −1, (0/−1) lies 0.07 eV above the valence-band top. The energy of so spread a hole depends on the cell. At its one k-point, the perfect crystal's highest filled level lies 0.25 eV below the valence-band top, and the hole gains up to 0.17 eV by exchange with itself.", "The remaining notes are on the crystal's structure and ground state.", "At its size, the gap in r²SCAN+rVV10 is typically 20 to 40% too narrow, by our tests, and can be under half the real one."]}, "run_times": {"this_property": ["Our DFT code, r²SCAN DFPT permittivity and Born charges with their ground state (8 atoms, 147 k-points, 147-point k-mesh for the density and further k-points of its own for the field's response): 35 s on 16 vCPUs (AMD EPYC).", "Our DFT code, RPA@r²SCAN dielectric matrix at one q-point with its ground state (8 atoms, 4 k-points, 842 empty bands, 150 eV screening cutoff): 15 s on 16 vCPUs (AMD EPYC).", "Our DFT code, DD-RSH-CAM single point (8 atoms, 75 k-points): 38 s on 16 vCPUs (AMD EPYC).", "Our DFT code, r²SCAN single point, 2 runs (8 atoms): 8 s (75 k-points) and 13 s (200 k-points) on 4 vCPUs (AMD EPYC).", "Our DFT code, r²SCAN single point with band energies, 3 runs (8 atoms): from 8 s (5×5×5 k-mesh, bands at 4 k-points) to 20 s (147 k-points, bands at 70 k-points) on 4 vCPUs (AMD EPYC), summing to 37 s.", "Our DFT code, HSE06 single point (8 atoms, 75 k-points): 27 s on 16 vCPUs (AMD EPYC).", "Our DFT code, r²SCAN DFPT Γ-point phonons, permittivity and Born charges with their ground state (8 atoms, 147 k-points, 147-point k-mesh for the density and further k-points of its own for the field's response): 46 s on 16 vCPUs (AMD EPYC).", "pydefect, finite-size charge corrections, 8 runs: 2 to 3 s each on 4 vCPUs (AMD EPYC), summing to 21 s.", "Its runs, timed or not, include those on the perfect crystal, and the semilocal search for the defect's structures."]}}